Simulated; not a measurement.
{"formula": "YVO2(SeO3)2", "space_group": "Aem2", "property": "Seebeck coefficient against doping and temperature", "of": {"carriers": "holes"}, "method": {"name": "Boltzmann equation at a constant relaxation time, on HSE06's bands with spin–orbit coupling, as our own script fitted them to its levels and r²SCAN's", "program": "The DFT code and BoltzTraP2 26.3.1", "known_error": "In our only tests with gaps over 1 eV in r²SCAN, on three oxides and TiCoSb, whose gaps reach 2.2 eV, it fell short of all 14 measured coefficients, typically by a third. Our checks add no k-points between the lines that a note describes, so a value can occasionally be off by several times what they show, above all where many bands cross near an edge, as in a supercell."}, "notes": ["Each mass is that of one parabolic band with as many holes and the same conductivity or Seebeck coefficient.", "While one sign of carrier conducts, the coefficient depends on how the relaxation time changes with energy, and not on its length. The second set of values has scattering in proportion to the density of states, which in doped crystals missed measurements by more, nearly always falling short, and sometimes had the wrong sign.", "The highest power factor is sought among the dopings of 10¹⁷ to 10²¹ per cm³ that give the coefficient the carriers' own sign, and leave the Fermi level within 0.5 eV of the gap.", "Doping only moves the Fermi level in the static crystal's bands, which is crude at 10²¹ per cm³. Phonon drag and polarons are left out, and whether the crystal can be so doped or so heated isn't calculated.", "The remaining notes are on the crystal's structure and ground state.", "The gap in r²SCAN is typically 20 to 30% too narrow, by our tests."], "caution": "Some of these results are doubtful; see the notes after them.", "structure": {"cell": {"a": 10.58, "b": 7.255, "c": 8.055}, "sites": [["Y", "4a", 0, 0, 0], ["V", "4b", 0.5, 0, 0.0095], ["Se", "4c", 0.2021, 0.25, 0.311], ["Se", "4c", 0.2738, 0.25, 0.8523], ["O", "4b", 0.5, 0, 0.2079], ["O", "4c", 0.1229, 0.25, 0.9269], ["O", "4c", 0.1375, 0.25, 0.5093], ["O", "4c", 0.4664, 0.25, 0.4711], ["O", "8d", 0.1122, 0.0697, 0.2433], ["O", "8d", 0.3242, 0.0626, 0.9665]], "relaxed_in": "r²SCAN", "starting_structure": "a measured one from the Crystallography Open Database"}, "values": {"net_doping_per_cm3": [1e+18, 1e+19, 1e+20, 1e+21], "seebeck_coefficient_microvolt_per_K": {"300 K": [590, 391, 195, 36], "600 K": [651, 453, 255, 71], "900 K": [688, 490, 292, 104]}, "seebeck_coefficient_with_scattering_by_density_of_states_microvolt_per_K": {"300 K": [581, 384, 190, 32], "600 K": [644, 446, 248, 50], "900 K": [671, 473, 274, 67]}, "seebeck_coefficient_by_axis_microvolt_per_K": {"a": {"300 K": [null, null, null, null], "600 K": [null, null, null, 286], "900 K": [865, 668, 481, 298]}, "b": {"300 K": [592, 394, 198, 45], "600 K": [660, 462, 264, 88], "900 K": [704, 506, 308, 126]}, "c": {"300 K": [589, 391, 194, 29], "600 K": [646, 447, 248, 53], "900 K": [673, 475, 276, 74]}}, "conductivity_over_relaxation_time_1e18_per_ohm_m_s": {"300 K": [0.015, 0.15, 1.5, 14], "600 K": [0.015, 0.15, 1.5, 14], "900 K": [0.014, 0.14, 1.4, 13]}, "conductivity_over_relaxation_time_by_axis_1e18_per_ohm_m_s": {"a": {"300 K": [null, null, null, null], "600 K": [null, null, null, 0.55], "900 K": [0.00051, 0.0051, 0.053, 1.1]}, "b": {"300 K": [0.017, 0.17, 1.7, 18], "600 K": [0.017, 0.17, 1.7, 18], "900 K": [0.017, 0.17, 1.7, 17]}, "c": {"300 K": [0.028, 0.28, 2.8, 24], "600 K": [0.027, 0.27, 2.6, 22], "900 K": [0.024, 0.24, 2.4, 19]}}, "fermi_level_below_the_valence_band_top_eV": {"300 K": [-0.12, -0.06, 0.01, 0.2], "600 K": [-0.28, -0.16, -0.03, 0.19], "900 K": [-0.46, -0.28, -0.09, 0.17]}, "conductivity_mass_in_electron_masses": {"300 K": [1.9, 1.9, 1.9, 2.0], "600 K": [1.9, 1.9, 1.9, 2.1], "900 K": [2.0, 2.0, 2.0, 2.2]}, "seebeck_mass_in_electron_masses": {"300 K": [2.1, 2.1, 2.0, 1.2], "600 K": [1.7, 1.7, 1.6, 1.2], "900 K": [1.5, 1.5, 1.5, 1.3]}, "highest_power_factor_over_relaxation_time_1e10_W_per_m_K2_s": {"300 K": 5.8, "600 K": 11, "900 K": 16}, "doping_at_that_power_factor_per_cm3": {"300 K": 1e+20, "600 K": 3e+20, "900 K": 4e+20}, "seebeck_coefficient_at_that_power_factor_microvolt_per_K": {"300 K": 166, "600 K": 170, "900 K": 172}, "gap_of_these_bands_eV": 2.57}, "ground_state": {"method": "r²SCAN", "program": "dft", "energy_above_hull_meV_per_atom": 14, "magnetic_order": "none"}, "notes_on_the_results": {"notes": ["The bands are r²SCAN's, corrected by a fit to HSE06's own levels at 37 k-points. Near the edges the fit misses a point that is left out of it by about 8 meV, on average.", "The bands have a gap of 2.57 eV, against a gap of 1.47 eV in r²SCAN with spin–orbit coupling.", "Within 0.3 eV of their top, the valence bands have maxima at Γ (one valley).", "The sums count the calculated bands' states within 1.2 eV of the band edges, with BoltzTraP2's limit on the Fermi function's argument (fd._FD_XMAX) set to 60. For the second set, our script finds the mean squared velocity at each energy in bins of 0.005 meV, on up to eight randomly shifted k-meshes.", "BoltzTraP2 interpolated the bands from 321 k-points that symmetry leaves distinct, and misses further points near the edges by about 1 meV. The crystal's lattice planes lie up to 10.6 Å apart, so each k-point near a band edge was put on a line of 12 across the zone, at right angles to those planes. As a check, the sums were repeated with lines of half as many, and with a Fourier series that is smoother from one line to the next, each time with other random shifts. That changes the given tables of Seebeck coefficients and conductivities by 3% or less, with a coefficient's size taken as at least 86 μV/K and at most 500. The values along an axis are null wherever it conducts under 2% as well as the best, since the fit's errors of a few meV can exceed the bands' own dispersion along it.", "The values without an axis are for grains of all orientations side by side. It can conduct under 5% as well along a as it does at best, so the coefficient there is of little use."]}, "run_times": {"this_property": ["r²SCAN+SOC single point with band energies, 5 runs (24 atoms, 48 k-points): from 19 s (bands at 4 k-points) to 63 s (bands at 71 k-points) on 16 vCPUs (AMD EPYC), summing to 3.5 min.", "Gaussian-process model of a hybrid's correction to the bands, 3 runs: 1 to 2 s each on 4 vCPUs (AMD EPYC), summing to 5 s.", "HSE06+SOC single point with band energies, 5 runs (24 atoms, 16 k-points, bands at 6 k-points, light settings): 2.0 to 2.2 min each on 32 vCPUs (AMD EPYC), summing to 11 min.", "r²SCAN+SOC single point with band energies, 3 runs (24 atoms, 48 k-points, bands at 63 k-points): 80 s to 5.2 min each on 16 vCPUs (Intel Xeon), summing to 8.4 min.", "BoltzTraP2, band interpolation and Boltzmann transport, 3 runs (24 atoms, 18 bands): from 13 s to 19 s (both of those: 321 irreducible k-points) on 4 vCPUs (AMD EPYC), summing to 47 s.", "BoltzTraP2, band interpolation and search for valleys (24 atoms, 18 bands, 138 irreducible k-points): 3 s on 4 vCPUs (AMD EPYC).", "Together these used 8.9 vCPU-hours."]}}